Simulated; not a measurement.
{"formula": "LiLa4CoO8", "space_group": "Cmmm", "property": "magnetic ordering temperature, exchange couplings and magnons", "method": {"name": "r²SCAN+U (U = 2.3 eV on Co) fit to collinear orders' energies, with a classical Monte Carlo", "program": "The DFT code and UppASD 6.0.2", "known_error": "On oxides and fluorides with a U it was mostly too low, and came within a quarter of the measured ordering temperature for 7 of 9 in our first test but only 1 of 11 in a second, where it gave 0.1 to 2 times the measured one, and it was far too high for a ferromagnetic iodide."}, "notes": ["These values belong to the calculated collinear order, which may well not be the real one, and another order would have others.", "The couplings are from the energies of collinear orders, with the relaxed crystal held. 10 runs were made, in cells of up to 28 atoms. The k-meshes have 36 to 45 points.", "They are fitted to E = −Σ J e·e over pairs of unit vectors, so a positive J favours parallel spins. There are 5 couplings, out to 8.8 Å, which take in those of longer bonds. They have as many terms as there are energies, so nothing tests the fit.", "The model leaves out anisotropy, which can hold a collinear order against a small gain.", "The Curie–Weiss temperature is much rougher than an ordering temperature, and can have the wrong sign where couplings compete.", "A coupling's neighbours are the number of such pairs that an atom of its first site has, on average.", "With the same couplings, quantum spins S would have mean-field and Curie–Weiss temperatures (S + 1)/S times as large as these classical ones.", "With a U the couplings and magnons may still be too strong. Classical spins order too low, which can hide that in the temperature.", "The remaining notes are on the crystal's structure and ground state.", "In our tests on oxides, the gap in r²SCAN with a U missed measured ones by 0.5 eV on average, and was about as often too wide as too narrow.", "r²SCAN+U can choose the wrong magnetic order, or give one to a crystal that really has none."], "caution": "Some of these results are doubtful; see the notes after them.", "values": {"neel_temperature_K": null, "mean_field_temperature_K": null, "curie_weiss_temperature_K": -28, "model_keeps_the_order": false, "magnon_bandwidth_meV": null, "mean_spins_with_what_they_induce_μB": {"Co": 2.0}, "chief_couplings": [{"pair": "Co–Co", "distance_Å": 5.3, "neighbours": 4, "spins": "opposed", "J_meV": -1.23}, {"pair": "Co–Co", "distance_Å": 7.01, "neighbours": 4, "spins": "half opposed", "J_meV": -0.6}, {"pair": "Co–Co", "distance_Å": 7.5, "neighbours": 4, "spins": "parallel", "J_meV": 0.02}, {"pair": "Co–Co", "distance_Å": 8.79, "neighbours": 8, "spins": "half opposed", "J_meV": 0.01}]}, "structure": {"cell": {"a": 5.301, "b": 12.978, "c": 5.304}, "sites": [["Li", "2a", 0, 0, 0], ["La", "4i", 0, 0.3619, 0], ["La", "4j", 0, 0.1373, 0.5], ["Co", "2c", 0.5, 0, 0.5], ["O", "4i", 0, 0.1804, 0], ["O", "4j", 0, 0.3212, 0.5], ["O", "8o", 0.2546, 0, 0.2556]], "relaxed_in": "r²SCAN+U (U = 2.3 eV on Co)", "starting_structure": "a calculated one from the Materials Project"}, "ground_state": {"method": "r²SCAN+U", "program": "dft", "energy_above_hull_meV_per_atom": 0, "magnetic_order": "antiferromagnetic"}, "notes_on_the_results": {"notes": ["All of one atom's couplings add up to: Co +5.01 meV. In such a sum each counts as positive where it favours this order. In the model, parallel spins lie 6.1 meV per spin above this order, with the structure held.", "Cooled in UppASD, the model ends in a spiral or canted state, 0.15 meV per spin below this order. That gain is 5.6% of the cooled state's energy. In that state the Co–Co pairs at 7.01 Å that are parallel in this order have a mean cosine of −0.22, and the Co–Co pairs at 7.01 Å that are opposed in this order have a mean cosine of −0.26.", "In a classical Monte Carlo (UppASD) the cooled state orders at 11 K, against 20 K in mean field. Since that state isn't the collinear order that was calculated, neither of its temperatures is given as a value."]}, "run_times": {"this_property": ["r²SCAN+U single point, 8 runs (28 atoms, spin-polarised): from 12 s to 22 s (both of those: 45 k-points) on 16 vCPUs (AMD EPYC), summing to 2.1 min.", "r²SCAN+U single point, 2 runs (28 atoms, 36 k-points, spin-polarised): 32 to 42 s each on 4 vCPUs (AMD EPYC).", "UppASD, classical Heisenberg Monte Carlo temperature scan with the model's ground state (2 spins and 20 couplings per cell, supercells of some thousands of spins): 31 s on 16 vCPUs (AMD EPYC).", "Together these used 47 vCPU-minutes."]}}